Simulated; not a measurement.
{"material": "amorphous Hf₀.₉Al₀.₁O₁.₁₉N₀.₅₁ on monolayer MoS₂", "family": "amorphous insulators on monolayer channels", "design": {"channel": "MoS2", "host": "Hf", "guest": "Al", "share": 0.1, "nitrogen": 0.3}, "what": "one periodic stack of partly crystallised Hf₀.₉Al₀.₁O₁.₁₉N₀.₅₁ and monolayer MoS₂, with two interfaces", "formula": "Al4Hf37Mo12H8N22O51S24", "method": "A stack is periodic, with one perfect trigonal prismatic sheet of 12 formula units between the two faces of a film of the insulator. The film was melted and quenched alone by the learned potential PET-MAD, with every mass set to 25 u, and four hydrogens on each face, which extra anions balance (two H₂O in an oxide). Restraints kept it within 21 Å, the anions apart, and each hydrogen on an anion near its face. That potential, with D3's dispersion, laid the sheet on the film and set the stack's height. Then r²SCAN+rVV10 relaxed its atoms for up to about eight steps at Γ, and r²SCAN at one other k-point lined up the sheet and the film's middle by the potentials at their atoms. The insulator's edges are medians over 6 cells of the glass alone, which PET-MAD quenched and r²SCAN relaxed. They are from PBE0 with 1/ε∞ of exact exchange, in one snapshot of PET-MAD's zero-point and 300 K vibrations. The sheet is cut from the 2H crystal, as r²SCAN+rVV10 relaxes that. Its edges are the free sheet's in HSE06, each moved as spin–orbit coupling moves r²SCAN's. The code is our DFT code, but for the crystal, the spin–orbit shifts and the glass's ε∞, which are VASP's.", "check_against_measurements": {"summary": "This method failed its check, against 20 barriers for holes by photoemission on MoS₂ and WS₂ of one or more layers. A change of insulator was 1.31 eV off (root mean square), where 0.5 was allowed and predicting no change gives 1.28. The values were 1.0 eV off, and the worst, one each of TiO₂ and ZnO, 2.5 eV. Three changes of channel on silica were 0.95 eV off, against 0.57. Six conduction edges by internal photoemission were from 0.4 eV too low to 1.4 eV too high. These figures are from before hydrogen was tethered to the anions in the melt. The channel's gap, which the barrier for electrons subtracts, is unchecked, as are the density, the permittivity and the bonds.", "properties": {}}, "caveats": ["The barriers rest on the dipoles of the film's faces, which the potential and the assumed amount of hydrogen set, and the standard errors leave that out. The potential feels no long-range field, and nothing keeps a film unpolarised. So a stack's barriers are for the film's middle, between faces whose own can differ by 2 eV. An insulator that is grown on a sheet may meet it quite differently, and its screening of the sheet's gap isn't included.", "A stack has a gap if r²SCAN gives it over 0.3 eV at its one k-point. The others are averaged in, and the mean is unsound if they are the majority.", "By our own rule, a cell is partly crystallised if its cations' strongest Bragg peak is over half a perfect crystal's. Glassy ones have 0.15 to 0.4 of it, and some lie between.", "The hybrid's gaps of these glasses can miss those of real films by about 2 eV either way. Silica's is 9.9 eV against a measured 8.9 (Afanas'ev and Stesmans, 2000).", "The quick quench leaves defects in some films, such as molecules of water, or silicon with under four anions."], "against_photoemission": "This very pair wasn't compared. In the check's HfO₂ on multilayer MoS₂, the barrier for holes is 0.19 eV above the median of 2 series of measurements (whose values span 0.2 eV). Nitrogen moves the valence edge, and this design may miss by another amount.", "this_stack": {"electron_barrier_ev": 1.56, "hole_barrier_ev": 0.732, "r2scan_gap_at_one_k_point_ev": 1.573}, "mean_of_all_stacks": {"electron_barrier_ev": 1.854, "hole_barrier_ev": 0.437, "percent_with_a_gap": 100.0}, "partly_crystallised": true, "strongest_bragg_peak_of_the_cations": 0.536, "closest_pair_across_without_hydrogen": {"atoms": "S–O", "angstrom": 2.9}, "hydrogens_on_no_anion": 0, "oxygens_with_two_or_more_hydrogens": 0, "quench_ps": 14.4, "structure_from_learned_potential": {"lattice_angstrom": [[11.0, 0.0, 0.0], [-5.5, 9.526, 0.0], [0.0, 0.0, 22.662]], "sites_fractional": [["Mo", 0.1669, 0.6587, 0.0659], ["S", 0.8351, 0.327, 0.9961], ["S", 0.8348, 0.3244, 0.1318], ["Mo", 0.3351, 0.9943, 0.0651], ["S", 0.9997, 0.6599, 0.9979], ["S", 0.9998, 0.658, 0.1351], ["Mo", 0.1683, 0.1597, 0.065], ["S", 0.8312, 0.8216, 0.9994], ["S", 0.8334, 0.8265, 0.1356], ["Mo", 0.3341, 0.4924, 0.0658], ["S", 0.0009, 0.1589, 0.9962], ["S", 0.0023, 0.1607, 0.1329], ["Mo", 0.5021, 0.8257, 0.0654], ["S", 0.1686, 0.493, 0.997], ["S", 0.1669, 0.4923, 0.1346], ["Mo", 0.5009, 0.3256, 0.0654], ["S", 0.1658, 0.991, 0.997], ["S", 0.1691, 0.9941, 0.134], ["Mo", 0.6657, 0.6573, 0.0672], ["S", 0.3343, 0.3266, 0.9963], ["S", 0.3343, 0.3258, 0.1341], ["Mo", 0.8335, 0.992, 0.0655], ["S", 0.5013, 0.6584, 0.9971], ["S", 0.4995, 0.6592, 0.1348], ["Mo", 0.6671, 0.1587, 0.0642], ["S", 0.3352, 0.8267, 0.9976], ["S", 0.3358, 0.8279, 0.1332], ["Mo", 0.8338, 0.4922, 0.0656], ["S", 0.5006, 0.16, 0.9961], ["S", 0.502, 0.1599, 0.1336], ["Mo", 1.0, 0.8249, 0.0669], ["S", 0.6676, 0.4934, 0.9977], ["S", 0.6671, 0.4906, 0.1349], ["Mo", 0.0019, 0.3264, 0.0646], ["S", 0.6675, 0.9911, 0.9959], ["S", 0.6676, 0.9939, 0.1337], ["Al", 0.8614, 0.556, 0.5707], ["O", 0.6324, 0.8534, 0.5723], ["Hf", 0.5606, 0.7815, 0.657], ["Hf", 0.268, 0.4714, 0.6757], ["O", 0.7462, 0.6667, 0.7738], ["N", 0.1063, 0.3125, 0.6147], ["Hf", 0.4688, 0.4811, 0.3407], ["N", 0.0115, 0.9641, 0.3834], ["O", 0.2869, 0.277, 0.3633], ["N", 0.3113, 0.0325, 0.4726], ["Hf", 0.8357, 0.7558, 0.3967], ["N", 0.2011, 0.5362, 0.4021], ["Hf", 0.1122, 0.1475, 0.5686], ["Hf", 0.6926, 0.3518, 0.4448], ["O", 0.1802, 0.715, 0.5147], ["Hf", 0.665, 0.0251, 0.5236], ["O", 0.3495, 0.6996, 0.627], ["O", 0.2016, 0.9512, 0.5835], ["Hf", 0.9482, 0.0607, 0.4482], ["O", 0.5981, 0.6722, 0.381], ["O", 0.6387, 0.1479, 0.4681], ["N", 0.1574, 0.5629, 0.7235], ["O", 0.0649, 0.3428, 0.2958], ["Hf", 0.2289, 0.4461, 0.47], ["N", 0.8876, 0.0726, 0.2744], ["Hf", 0.8107, 0.8373, 0.5555], ["N", 0.3518, 0.8564, 0.7987], ["N", 0.4546, 0.6412, 0.7246], ["O", 0.0158, 0.336, 0.8373], ["O", 0.0218, 0.8177, 0.8111], ["O", 0.5195, 0.8783, 0.4548], ["Hf", 0.0829, 0.1287, 0.3232], ["Hf", 0.0471, 0.8716, 0.6547], ["N", 0.9369, 0.1054, 0.7847], ["Hf", 0.3726, 0.2516, 0.6922], ["Hf", 0.1205, 0.5415, 0.8194], ["O", 0.638, 0.0763, 0.3469], ["Hf", 0.3449, 0.2266, 0.4444], ["Hf", 0.2319, 0.9589, 0.7913], ["O", 0.3713, 0.6216, 0.5167], ["O", 0.1529, 0.6556, 0.8881], ["O", 0.0382, 0.613, 0.3447], ["O", 0.4195, 0.1593, 0.7641], ["Al", 0.3371, 0.7498, 0.5503], ["O", 0.1996, 0.1076, 0.8322], ["O", 0.9712, 0.9367, 0.7222], ["Hf", 0.008, 0.1384, 0.696], ["O", 0.1421, 0.0099, 0.2782], ["O", 0.8492, 0.4796, 0.5021], ["O", 0.5419, 0.2984, 0.5137], ["O", 0.7168, 0.7371, 0.6478], ["N", 0.8774, 0.2495, 0.7011], ["N", 0.8013, 0.3523, 0.2686], ["N", 0.2056, 0.302, 0.7323], ["N", 0.8494, 0.3761, 0.3888], ["Hf", 0.9399, 0.3085, 0.5722], ["O", 0.6418, 0.6399, 0.5255], ["Hf", 0.3047, 0.775, 0.7123], ["O", 0.2969, 0.9097, 0.362], ["O", 0.1814, 0.1173, 0.6557], ["O", 0.9873, 0.7255, 0.4394], ["O", 0.6074, 0.4687, 0.2946], ["O", 0.9121, 0.6572, 0.6941], ["O", 0.7133, 0.1782, 0.5919], ["O", 0.6924, 0.4892, 0.6014], ["N", 0.7685, 0.8626, 0.4627], ["N", 0.8837, 0.1174, 0.5296], ["O", 0.6469, 0.8212, 0.8165], ["O", 0.9156, 0.9365, 0.8872], ["N", 0.3123, 0.4826, 0.8394], ["Hf", 0.5562, 0.7144, 0.4607], ["O", 0.0158, 0.9661, 0.5144], ["O", 0.9426, 0.9893, 0.6186], ["Hf", 0.8369, 0.2248, 0.3245], ["Hf", 0.1553, 0.2571, 0.819], ["Hf", 0.121, 0.8396, 0.3179], ["N", 0.5594, 0.946, 0.7012], ["Hf", 0.512, 0.444, 0.556], ["Al", 0.8671, 0.2268, 0.7889], ["Hf", 0.6664, 0.5469, 0.6852], ["N", 0.699, 0.3682, 0.7089], ["O", 0.9369, 0.7415, 0.5751], ["Hf", 0.5179, 0.5911, 0.7998], ["Hf", 0.6134, 0.3134, 0.7922], ["O", 0.946, 0.4844, 0.6119], ["Hf", 0.8696, 0.8968, 0.8043], ["O", 0.0472, 0.4178, 0.5016], ["O", 0.5954, 0.4424, 0.8546], ["N", 0.9213, 0.5052, 0.7934], ["O", 0.1521, 0.2273, 0.4756], ["O", 0.5133, 0.4284, 0.7509], ["Hf", 0.1812, 0.5402, 0.3118], ["Hf", 0.129, 0.8637, 0.4997], ["O", 0.3207, 0.2398, 0.5519], ["Hf", 0.4834, 0.0231, 0.4016], ["Hf", 0.8014, 0.5011, 0.3206], ["Hf", 0.405, 0.0957, 0.5575], ["Hf", 0.564, 0.9454, 0.7925], ["Al", 0.9067, 0.6588, 0.7764], ["N", 0.4408, 0.4418, 0.642], ["O", 0.365, 0.5484, 0.2958], ["Hf", 0.6567, 0.1692, 0.6765], ["O", 0.8895, 0.7209, 0.3155], ["O", 0.956, 0.1795, 0.3841], ["O", 0.4709, 0.1679, 0.6425], ["O", 0.4508, 0.9386, 0.5602], ["Hf", 0.9325, 0.4648, 0.7028], ["Hf", 0.0178, 0.5451, 0.4325], ["O", 0.4252, 0.4461, 0.4603], ["O", 0.1917, 0.7259, 0.262], ["O", 0.725, 0.5321, 0.4031], ["N", 0.2036, 0.8823, 0.7067], ["N", 0.6763, 0.1609, 0.8024], ["O", 0.505, 0.2322, 0.3969], ["H", 0.2548, 0.7712, 0.2292], ["H", 0.907, 0.0989, 0.2309], ["H", 0.7539, 0.3232, 0.2287], ["H", 0.8145, 0.9685, 0.2749], ["H", 0.3195, 0.4935, 0.8847], ["H", 0.2275, 0.7292, 0.9105], ["H", 0.0011, 0.9454, 0.9026], ["H", 0.6231, 0.4535, 0.8958]]}, "structure_after_r2scan": {"lattice_angstrom": [[11.0, 0.0, 0.0], [-5.5, 9.526, 0.0], [0.0, 0.0, 22.662]], "sites_fractional": [["Mo", 0.1965, 0.6251, 0.0709], ["S", 0.8645, 0.2924, 0.0014], ["S", 0.8649, 0.2906, 0.1396], ["Mo", 0.3645, 0.9589, 0.0705], ["S", 0.0285, 0.6243, 0.0032], ["S", 0.0293, 0.6232, 0.1407], ["Mo", 0.1987, 0.1254, 0.0706], ["S", 0.8643, 0.79, 0.0031], ["S", 0.8637, 0.7924, 0.1407], ["Mo", 0.3642, 0.4588, 0.0707], ["S", 0.0321, 0.1258, 0.0017], ["S", 0.0328, 0.1262, 0.1389], ["Mo", 0.5317, 0.792, 0.0703], ["S", 0.1977, 0.4598, 0.0016], ["S", 0.1973, 0.4588, 0.1398], ["Mo", 0.5306, 0.292, 0.0708], ["S", 0.1963, 0.9568, 0.0018], ["S", 0.199, 0.959, 0.1398], ["Mo", 0.6973, 0.6252, 0.0714], ["S", 0.3644, 0.2923, 0.0016], ["S", 0.3642, 0.2922, 0.1399], ["Mo", 0.8647, 0.9585, 0.0706], ["S", 0.5314, 0.6249, 0.0016], ["S", 0.5303, 0.6254, 0.1399], ["Mo", 0.6982, 0.1252, 0.0702], ["S", 0.3642, 0.7919, 0.002], ["S", 0.3653, 0.7925, 0.1391], ["Mo", 0.8635, 0.4575, 0.0714], ["S", 0.5311, 0.1258, 0.0015], ["S", 0.5316, 0.1253, 0.1395], ["Mo", 0.0304, 0.791, 0.072], ["S", 0.6976, 0.4588, 0.0023], ["S", 0.6968, 0.4584, 0.14], ["Mo", 0.0314, 0.2925, 0.0702], ["S", 0.6986, 0.9585, 0.0012], ["S", 0.6976, 0.9584, 0.1392], ["Al", 0.8522, 0.5652, 0.5689], ["O", 0.624, 0.8646, 0.5704], ["Hf", 0.5532, 0.793, 0.6549], ["Hf", 0.2581, 0.4806, 0.6734], ["O", 0.7376, 0.6763, 0.7717], ["N", 0.0964, 0.3207, 0.6131], ["Hf", 0.464, 0.4867, 0.3421], ["N", 0.0049, 0.9721, 0.3814], ["O", 0.2758, 0.2815, 0.3611], ["N", 0.3021, 0.0437, 0.4716], ["Hf", 0.8225, 0.7628, 0.3937], ["N", 0.1908, 0.5486, 0.4011], ["Hf", 0.1045, 0.156, 0.5669], ["Hf", 0.6823, 0.361, 0.4429], ["O", 0.1717, 0.727, 0.5139], ["Hf", 0.6561, 0.0356, 0.5224], ["O", 0.3419, 0.7112, 0.6251], ["O", 0.1921, 0.9649, 0.5814], ["Hf", 0.9395, 0.0703, 0.4461], ["O", 0.5939, 0.6861, 0.378], ["O", 0.6248, 0.157, 0.4678], ["N", 0.1509, 0.5734, 0.7217], ["O", 0.0528, 0.3578, 0.2931], ["Hf", 0.2194, 0.4557, 0.468], ["N", 0.8787, 0.0813, 0.2727], ["Hf", 0.801, 0.8459, 0.5534], ["N", 0.3415, 0.8658, 0.7962], ["N", 0.4447, 0.6515, 0.7222], ["O", 0.0076, 0.3487, 0.8342], ["O", 0.0129, 0.8294, 0.81], ["O", 0.5083, 0.8871, 0.4539], ["Hf", 0.0763, 0.1361, 0.3214], ["Hf", 0.0366, 0.8814, 0.6529], ["N", 0.9282, 0.1157, 0.7835], ["Hf", 0.3618, 0.2601, 0.6912], ["Hf", 0.1147, 0.5547, 0.8174], ["O", 0.6288, 0.0835, 0.3458], ["Hf", 0.3362, 0.2365, 0.4432], ["Hf", 0.2221, 0.9691, 0.7892], ["O", 0.362, 0.6301, 0.5152], ["O", 0.1652, 0.6647, 0.8898], ["O", 0.025, 0.6181, 0.3414], ["O", 0.4101, 0.1699, 0.7633], ["Al", 0.3294, 0.7603, 0.5481], ["O", 0.1852, 0.1169, 0.8306], ["O", 0.9609, 0.9459, 0.7207], ["Hf", 0.9971, 0.1466, 0.694], ["O", 0.1346, 0.017, 0.2764], ["O", 0.8391, 0.4901, 0.4998], ["O", 0.5291, 0.3096, 0.5101], ["O", 0.7071, 0.7458, 0.6457], ["N", 0.868, 0.2604, 0.7], ["N", 0.7869, 0.3553, 0.2649], ["N", 0.1963, 0.3103, 0.7295], ["N", 0.8382, 0.3844, 0.3867], ["Hf", 0.9309, 0.3179, 0.5699], ["O", 0.6298, 0.6493, 0.5237], ["Hf", 0.2971, 0.7863, 0.7091], ["O", 0.2854, 0.9192, 0.3636], ["O", 0.1712, 0.1255, 0.6547], ["O", 0.9808, 0.7363, 0.4353], ["O", 0.599, 0.4749, 0.293], ["O", 0.9043, 0.668, 0.6923], ["O", 0.704, 0.1881, 0.5903], ["O", 0.6833, 0.4978, 0.5995], ["N", 0.7598, 0.8707, 0.4607], ["N", 0.8748, 0.1284, 0.5271], ["O", 0.6387, 0.8328, 0.8133], ["O", 0.892, 0.9349, 0.8884], ["N", 0.3036, 0.4944, 0.8358], ["Hf", 0.5465, 0.7235, 0.4578], ["O", 0.0058, 0.9761, 0.5121], ["O", 0.9328, 0.9981, 0.6169], ["Hf", 0.8274, 0.2321, 0.3226], ["Hf", 0.1462, 0.269, 0.816], ["Hf", 0.1082, 0.8502, 0.3201], ["N", 0.5522, 0.9578, 0.7002], ["Hf", 0.5046, 0.4553, 0.5558], ["Al", 0.8573, 0.2363, 0.7875], ["Hf", 0.6571, 0.556, 0.6842], ["N", 0.6902, 0.3802, 0.7083], ["O", 0.9278, 0.7505, 0.5725], ["Hf", 0.5093, 0.6034, 0.7968], ["Hf", 0.6049, 0.3248, 0.7915], ["O", 0.9364, 0.4938, 0.6103], ["Hf", 0.8614, 0.9076, 0.8035], ["O", 0.0387, 0.4293, 0.4997], ["O", 0.5897, 0.4535, 0.8549], ["N", 0.9172, 0.52, 0.7919], ["O", 0.1443, 0.2366, 0.4736], ["O", 0.5037, 0.4385, 0.7505], ["Hf", 0.1763, 0.5527, 0.3106], ["Hf", 0.1189, 0.8737, 0.4977], ["O", 0.3131, 0.2534, 0.5511], ["Hf", 0.474, 0.0326, 0.4008], ["Hf", 0.7934, 0.5074, 0.3184], ["Hf", 0.3966, 0.1061, 0.556], ["Hf", 0.5558, 0.9574, 0.7909], ["Al", 0.8992, 0.6713, 0.7744], ["N", 0.434, 0.4513, 0.6416], ["O", 0.3576, 0.5531, 0.2979], ["Hf", 0.6473, 0.1796, 0.675], ["O", 0.879, 0.7291, 0.3134], ["O", 0.9505, 0.1902, 0.3817], ["O", 0.4624, 0.1794, 0.6409], ["O", 0.4409, 0.9485, 0.5591], ["Hf", 0.9264, 0.4761, 0.7012], ["Hf", 0.0085, 0.5555, 0.4305], ["O", 0.4172, 0.4612, 0.4523], ["O", 0.1941, 0.7435, 0.264], ["O", 0.7117, 0.5398, 0.4005], ["N", 0.1935, 0.8916, 0.7053], ["N", 0.6666, 0.1716, 0.8005], ["O", 0.4956, 0.2417, 0.3944], ["H", 0.2733, 0.8, 0.2387], ["H", 0.8982, 0.1093, 0.2295], ["H", 0.7015, 0.3084, 0.2378], ["H", 0.8044, 0.9776, 0.2723], ["H", 0.309, 0.5063, 0.881], ["H", 0.244, 0.7555, 0.898], ["H", 0.9812, 0.9574, 0.9052], ["H", 0.6231, 0.4666, 0.8951]]}, "definitions": "The barrier for holes is the channel's valence edge less the insulator's, and that for electrons is the insulator's conduction edge less the channel's. By our own rule, the glass's valence edge passes over one filled level for every 20 anions, which in oxides usually puts it 0.2 to 0.7 eV under the highest, and with nitrogen can put it further. Its conduction edge passes over up to as many empty levels that are spread over fewer than ten atoms.", "run_times": ["r²SCAN and HSE06 on the channel in our DFT code, 2 runs (3 to 12 atoms): 8 to 30 s each on 16 vCPUs (AMD EPYC, Intel Xeon).", "melt, quench and vibrations of the glass with PET-MAD, 6 runs (105 atoms): 884 to 3,028 s each on 4 vCPUs (AMD EPYC, Intel Xeon).", "r²SCAN relaxation of the glass in our DFT code, 6 runs (105 atoms): 165 to 512 s each on 16 vCPUs (AMD EPYC, Intel Xeon).", "levels of the glass in our DFT code, once with HSE06 and twice with dielectric-dependent PBE0, 6 runs (105 atoms): 536 to 952 s each on 16 vCPUs (AMD EPYC, Intel Xeon).", "melt and quench of the film with PET-MAD, 16 runs (122 atoms): 1,009 to 1,799 s each on 4 vCPUs (AMD EPYC, Intel Xeon).", "relaxation of the sheet on the film with PET-MAD and D3, 16 runs (158 atoms): 444 to 797 s each on 4 vCPUs (AMD EPYC).", "r²SCAN+rVV10 relaxation of the stack in our DFT code, 16 runs (158 atoms): 113 to 190 s each on 16 vCPUs (AMD EPYC, Intel Xeon)."]}